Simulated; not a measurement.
{"material": "amorphous Si₀.₉Al₀.₁O₁.₆₇N₀.₁₉ on 4H-SiC", "family": "amorphous insulators on GaN and silicon carbide", "design": {"channel": "4H-SiC", "host": "Si", "guest": "Al", "share": 0.1, "nitrogen": 0.1}, "what": "one periodic stack of amorphous Si₀.₉Al₀.₁O₁.₆₇N₀.₁₉ and 4H-SiC(0001), with two interfaces", "formula": "Al4C120H24N8O76Si155", "method": "Quenched from the melt with the learned potential PET-MAD, and partly relaxed in r²SCAN with the channel's inner planes held. The barriers use this stack's line-up, HSE06 edges for the channel, and dielectric-dependent PBE0 edges for the vibrating glass. The channel is two mirrored halves, whose backs are capped with hydrogen and face each other across a gap.", "check_against_measurements": {"summary": "Barriers for holes were compared with 18 photoemission values from three groups, mostly of simple oxides on GaN. A change of insulator within one group's values was 0.63 eV off, against 1.03 eV for predicting no change, but among the metal oxides alone it was hardly better than predicting no change. Barriers for electrons failed the same check (1.6 eV off, no better than no change), and oxynitrides, the interface's own dipole and the other properties are unchecked.", "properties": {"barrier for holes": {"bar": "missed, with an error in a change of 0.63 eV, where 0.5 was allowed and predicting no change gives 1.03", "least_change_taken_as_resolved": "0.65 eV"}}, "failed": {"barrier for electrons": "an error in a change of 1.63 eV, against a bar of 0.50 and 1.60 for predicting no change"}}, "known_limit": "Against 12 measured cases on GaN and SiC, ten of this method's conduction edges were within about 0.8 eV, as often high as low. MgO's was about 3 eV too low, and that of an oxide of Al and Ti 1.5 eV too high. So a change in the barrier for electrons between insulators was no better than predicting none.", "caveats": ["By our own rule, a cell is partly crystallised if its cations' strongest Bragg peak is over half a perfect crystal's. Glassy ones have 0.15 to 0.4 of it, and some lie between.", "The hybrid's gaps of these glasses can miss those of real films by about 2 eV either way. Silica's is 9.9 eV against a measured 8.9 (Afanas'ev and Stesmans, 2000), and MgO's barriers on GaN are 2.3 eV for holes and 0.1 for electrons, against a measured 1.2 and 2.8 (Supardan and colleagues, 2019)."], "against_photoemission": "This very pair wasn't compared. In the check's SiO₂ on 4H-SiC, the insulator's conduction edge over the channel's valence edge is 0.13 eV above one group's measured value, and the barrier for holes is 0.88 eV above one group's measured value. Nitrogen moves the valence edge, and this design may miss by another amount.", "quench_ps": 13.8, "partly_crystallised": false, "strongest_bragg_peak_of_the_cations": 0.254, "barriers_ev": {"electrons": 2.021, "holes": 2.932}, "r2scan_gap_at_one_k_point_ev": 2.823, "largest_force_left_ev_angstrom": 0.073, "structure_from_learned_potential": {"lattice_angstrom": [[9.228, 5.328, 0.0], [-9.228, 5.328, 0.0], [0.0, 0.0, 45.843]], "sites_fractional": [["Si", 0.0054, 0.4978, 0.5968], ["Si", 0.1659, 0.8346, 0.5973], ["Si", 0.999, 0.9952, 0.5968], ["Si", 0.1688, 0.3331, 0.5967], ["Si", 0.3337, 0.6677, 0.5989], ["Si", 0.333, 0.1692, 0.597], ["Si", 0.499, 0.5013, 0.5972], ["Si", 0.6679, 0.844, 0.5993], ["Si", 0.4969, 0.0045, 0.5979], ["Si", 0.6669, 0.3407, 0.5982], ["Si", 0.8379, 0.6649, 0.5995], ["Si", 0.8379, 0.1712, 0.5985], ["C", 0.1689, 0.6685, 0.5845], ["C", 0.3314, 0.002, 0.5838], ["C", 0.1651, 0.1649, 0.5835], ["C", 0.3338, 0.5028, 0.5836], ["C", 0.4987, 0.836, 0.5849], ["C", 0.5003, 0.3354, 0.5832], ["C", 0.6694, 0.6712, 0.587], ["C", 0.835, 0.0033, 0.5843], ["C", 0.6678, 0.1707, 0.5855], ["C", 0.8367, 0.5004, 0.5842], ["C", 0.9984, 0.8297, 0.583], ["C", 0.0025, 0.3322, 0.5831], ["Si", 0.1672, 0.667, 0.543], ["Si", 0.3328, 0.0004, 0.5427], ["Si", 0.1661, 0.1661, 0.5426], ["Si", 0.3333, 0.5008, 0.5427], ["Si", 0.4996, 0.8336, 0.5433], ["Si", 0.5001, 0.3335, 0.5426], ["Si", 0.6676, 0.668, 0.5439], ["Si", 0.8335, 0.0006, 0.5431], ["Si", 0.6669, 0.1676, 0.5435], ["Si", 0.8339, 0.5003, 0.543], ["Si", 0.9993, 0.8321, 0.5426], ["Si", 0.0002, 0.3325, 0.5425], ["C", 0.1667, 0.5, 0.5292], ["C", 0.3333, 0.8333, 0.5292], ["C", 0.1667, 1.0, 0.5292], ["C", 0.3333, 0.3333, 0.5292], ["C", 0.5, 0.6667, 0.5292], ["C", 0.5, 0.1667, 0.5292], ["C", 0.6667, 0.5, 0.5292], ["C", 0.8333, 0.8333, 0.5292], ["C", 0.6667, 1.0, 0.5292], ["C", 0.8333, 0.3333, 0.5292], ["C", 0.0, 0.6667, 0.5292], ["C", 0.0, 0.1667, 0.5292], ["Si", 0.1667, 0.5, 0.4879], ["Si", 0.3333, 0.8333, 0.4879], ["Si", 0.1667, 1.0, 0.4879], ["Si", 0.3333, 0.3333, 0.4879], ["Si", 0.5, 0.6667, 0.4879], ["Si", 0.5, 0.1667, 0.4879], ["Si", 0.6667, 0.5, 0.4879], ["Si", 0.8333, 0.8333, 0.4879], ["Si", 0.6667, 1.0, 0.4879], ["Si", 0.8333, 0.3333, 0.4879], ["Si", 0.0, 0.6667, 0.4879], ["Si", 0.0, 0.1667, 0.4879], ["C", 0.1667, 0.6667, 0.4742], ["C", 0.3333, 0.0, 0.4742], ["C", 0.1667, 0.1667, 0.4742], ["C", 0.3333, 0.5, 0.4742], ["C", 0.5, 0.8333, 0.4742], ["C", 0.5, 0.3333, 0.4742], ["C", 0.6667, 0.6667, 0.4742], ["C", 0.8333, 0.0, 0.4742], ["C", 0.6667, 0.1667, 0.4742], ["C", 0.8333, 0.5, 0.4742], ["C", 0.0, 0.8333, 0.4742], ["C", 0.0, 0.3333, 0.4742], ["Si", 0.1667, 0.6667, 0.433], ["Si", 0.3333, 0.0, 0.433], ["Si", 0.1667, 0.1667, 0.433], ["Si", 0.3333, 0.5, 0.433], ["Si", 0.5, 0.8333, 0.433], ["Si", 0.5, 0.3333, 0.433], ["Si", 0.6667, 0.6667, 0.433], ["Si", 0.8333, 0.0, 0.433], ["Si", 0.6667, 0.1667, 0.433], ["Si", 0.8333, 0.5, 0.433], ["Si", 0.0, 0.8333, 0.433], ["Si", 0.0, 0.3333, 0.433], ["C", 1.0, 0.5, 0.4194], ["C", 0.1667, 0.8333, 0.4194], ["C", 0.0, 0.0, 0.4194], ["C", 0.1667, 0.3333, 0.4194], ["C", 0.3333, 0.6667, 0.4194], ["C", 0.3333, 0.1667, 0.4194], ["C", 0.5, 0.5, 0.4194], ["C", 0.6667, 0.8333, 0.4194], ["C", 0.5, 1.0, 0.4194], ["C", 0.6667, 0.3333, 0.4194], ["C", 0.8333, 0.6667, 0.4194], ["C", 0.8333, 0.1667, 0.4194], ["Si", 1.0, 0.5, 0.3781], ["Si", 0.1667, 0.8333, 0.3781], ["Si", 0.0, 0.0, 0.3781], ["Si", 0.1667, 0.3333, 0.3781], ["Si", 0.3333, 0.6667, 0.3781], ["Si", 0.3333, 0.1667, 0.3781], ["Si", 0.5, 0.5, 0.3781], ["Si", 0.6667, 0.8333, 0.3781], ["Si", 0.5, 1.0, 0.3781], ["Si", 0.6667, 0.3333, 0.3781], ["Si", 0.8333, 0.6667, 0.3781], ["Si", 0.8333, 0.1667, 0.3781], ["C", 0.1667, 0.6667, 0.3643], ["C", 0.3333, 0.0, 0.3643], ["C", 0.1667, 0.1667, 0.3643], ["C", 0.3333, 0.5, 0.3643], ["C", 0.5, 0.8333, 0.3643], ["C", 0.5, 0.3333, 0.3643], ["C", 0.6667, 0.6667, 0.3643], ["C", 0.8333, 0.0, 0.3643], ["C", 0.6667, 0.1667, 0.3643], ["C", 0.8333, 0.5, 0.3643], ["C", 0.0, 0.8333, 0.3643], ["C", 0.0, 0.3333, 0.3643], ["H", 0.1667, 0.6667, 0.341], ["H", 0.3333, 0.0, 0.341], ["H", 0.1667, 0.1667, 0.341], ["H", 0.3333, 0.5, 0.341], ["H", 0.5, 0.8333, 0.341], ["H", 0.5, 0.3333, 0.341], ["H", 0.6667, 0.6667, 0.341], ["H", 0.8333, 0.0, 0.341], ["H", 0.6667, 0.1667, 0.341], ["H", 0.8333, 0.5, 0.341], ["H", 0.0, 0.8333, 0.341], ["H", 0.0, 0.3333, 0.341], ["Si", 0.9974, 0.5012, 0.0015], ["Si", 0.1619, 0.8332, 0.0006], ["Si", 0.997, 0.0033, 0.9952], ["Si", 0.1682, 0.3347, 0.0006], ["Si", 0.3312, 0.6641, 0.9992], ["Si", 0.3354, 0.1789, 0.0], ["Si", 0.4999, 0.5066, 0.0018], ["Si", 0.6706, 0.8355, 0.9996], ["Si", 0.5018, 0.0081, 0.9978], ["Si", 0.6622, 0.3343, 0.0], ["Si", 0.8296, 0.667, 0.0034], ["Si", 0.8311, 0.1683, 0.001], ["C", 0.1676, 0.6684, 0.0139], ["C", 0.3326, 0.0048, 0.0114], ["C", 0.1625, 0.165, 0.0128], ["C", 0.3316, 0.5014, 0.0149], ["C", 0.5, 0.8368, 0.011], ["C", 0.501, 0.3396, 0.0147], ["C", 0.6655, 0.6701, 0.0151], ["C", 0.8349, 0.0025, 0.0129], ["C", 0.6649, 0.1692, 0.014], ["C", 0.8298, 0.4984, 0.015], ["C", 0.9981, 0.8393, 0.0135], ["C", 0.0006, 0.3353, 0.0132], ["Si", 0.1672, 0.6669, 0.055], ["Si", 0.3334, 0.001, 0.0541], ["Si", 0.1651, 0.1652, 0.0544], ["Si", 0.3328, 0.5001, 0.0554], ["Si", 0.5001, 0.8343, 0.0539], ["Si", 0.5003, 0.3345, 0.0554], ["Si", 0.6663, 0.6673, 0.0557], ["Si", 0.8344, 0.0001, 0.0545], ["Si", 0.666, 0.1668, 0.055], ["Si", 0.8323, 0.499, 0.0556], ["Si", 0.0, 0.8359, 0.0548], ["Si", 0.0003, 0.3338, 0.0549], ["C", 0.1667, 0.5, 0.0685], ["C", 0.3333, 0.8333, 0.0685], ["C", 0.1667, 1.0, 0.0685], ["C", 0.3333, 0.3333, 0.0685], ["C", 0.5, 0.6667, 0.0685], ["C", 0.5, 0.1667, 0.0685], ["C", 0.6667, 0.5, 0.0685], ["C", 0.8333, 0.8333, 0.0685], ["C", 0.6667, 1.0, 0.0685], ["C", 0.8333, 0.3333, 0.0685], ["C", 0.0, 0.6667, 0.0685], ["C", 0.0, 0.1667, 0.0685], ["Si", 0.1667, 0.5, 0.1098], ["Si", 0.3333, 0.8333, 0.1098], ["Si", 0.1667, 1.0, 0.1098], ["Si", 0.3333, 0.3333, 0.1098], ["Si", 0.5, 0.6667, 0.1098], ["Si", 0.5, 0.1667, 0.1098], ["Si", 0.6667, 0.5, 0.1098], ["Si", 0.8333, 0.8333, 0.1098], ["Si", 0.6667, 1.0, 0.1098], ["Si", 0.8333, 0.3333, 0.1098], ["Si", 0.0, 0.6667, 0.1098], ["Si", 0.0, 0.1667, 0.1098], ["C", 0.1667, 0.6667, 0.1236], ["C", 0.3333, 0.0, 0.1236], ["C", 0.1667, 0.1667, 0.1236], ["C", 0.3333, 0.5, 0.1236], ["C", 0.5, 0.8333, 0.1236], ["C", 0.5, 0.3333, 0.1236], ["C", 0.6667, 0.6667, 0.1236], ["C", 0.8333, 0.0, 0.1236], ["C", 0.6667, 0.1667, 0.1236], ["C", 0.8333, 0.5, 0.1236], ["C", 0.0, 0.8333, 0.1236], ["C", 0.0, 0.3333, 0.1236], ["Si", 0.1667, 0.6667, 0.1648], ["Si", 0.3333, 0.0, 0.1648], ["Si", 0.1667, 0.1667, 0.1648], ["Si", 0.3333, 0.5, 0.1648], ["Si", 0.5, 0.8333, 0.1648], ["Si", 0.5, 0.3333, 0.1648], ["Si", 0.6667, 0.6667, 0.1648], ["Si", 0.8333, 0.0, 0.1648], ["Si", 0.6667, 0.1667, 0.1648], ["Si", 0.8333, 0.5, 0.1648], ["Si", 0.0, 0.8333, 0.1648], ["Si", 0.0, 0.3333, 0.1648], ["C", 1.0, 0.5, 0.1784], ["C", 0.1667, 0.8333, 0.1784], ["C", 0.0, 0.0, 0.1784], ["C", 0.1667, 0.3333, 0.1784], ["C", 0.3333, 0.6667, 0.1784], ["C", 0.3333, 0.1667, 0.1784], ["C", 0.5, 0.5, 0.1784], ["C", 0.6667, 0.8333, 0.1784], ["C", 0.5, 1.0, 0.1784], ["C", 0.6667, 0.3333, 0.1784], ["C", 0.8333, 0.6667, 0.1784], ["C", 0.8333, 0.1667, 0.1784], ["Si", 1.0, 0.5, 0.2197], ["Si", 0.1667, 0.8333, 0.2197], ["Si", 0.0, 0.0, 0.2197], ["Si", 0.1667, 0.3333, 0.2197], ["Si", 0.3333, 0.6667, 0.2197], ["Si", 0.3333, 0.1667, 0.2197], ["Si", 0.5, 0.5, 0.2197], ["Si", 0.6667, 0.8333, 0.2197], ["Si", 0.5, 1.0, 0.2197], ["Si", 0.6667, 0.3333, 0.2197], ["Si", 0.8333, 0.6667, 0.2197], ["Si", 0.8333, 0.1667, 0.2197], ["C", 0.1667, 0.6667, 0.2335], ["C", 0.3333, 0.0, 0.2335], ["C", 0.1667, 0.1667, 0.2335], ["C", 0.3333, 0.5, 0.2335], ["C", 0.5, 0.8333, 0.2335], ["C", 0.5, 0.3333, 0.2335], ["C", 0.6667, 0.6667, 0.2335], ["C", 0.8333, 0.0, 0.2335], ["C", 0.6667, 0.1667, 0.2335], ["C", 0.8333, 0.5, 0.2335], ["C", 0.0, 0.8333, 0.2335], ["C", 0.0, 0.3333, 0.2335], ["H", 0.1667, 0.6667, 0.2568], ["H", 0.3333, 0.0, 0.2568], ["H", 0.1667, 0.1667, 0.2568], ["H", 0.3333, 0.5, 0.2568], ["H", 0.5, 0.8333, 0.2568], ["H", 0.5, 0.3333, 0.2568], ["H", 0.6667, 0.6667, 0.2568], ["H", 0.8333, 0.0, 0.2568], ["H", 0.6667, 0.1667, 0.2568], ["H", 0.8333, 0.5, 0.2568], ["H", 0.0, 0.8333, 0.2568], ["H", 0.0, 0.3333, 0.2568], ["O", 0.8308, 0.2844, 0.8077], ["Si", 0.9964, 0.4081, 0.8106], ["O", 0.9749, 0.1997, 0.9203], ["Si", 0.9665, 0.8137, 0.7527], ["O", 0.3554, 0.2248, 0.9656], ["O", 0.1763, 0.5955, 0.686], ["N", 0.2749, 0.0365, 0.8615], ["O", 0.3261, 0.1961, 0.7302], ["O", 0.7068, 0.5223, 0.6873], ["O", 0.2402, 0.4398, 0.7212], ["Si", 0.437, 0.1441, 0.7188], ["O", 0.4458, 0.1519, 0.917], ["N", 0.0105, 0.0124, 0.8863], ["O", 0.2914, 0.9135, 0.7947], ["O", 0.7942, 0.7902, 0.9112], ["O", 0.3332, 0.1914, 0.6326], ["Si", 0.0772, 0.7302, 0.898], ["O", 0.668, 0.375, 0.6333], ["O", 0.2599, 0.2785, 0.8722], ["O", 0.5959, 0.2855, 0.7235], ["O", 0.99, 0.0096, 0.958], ["Si", 0.9543, 0.5423, 0.7531], ["Si", 0.35, 0.0188, 0.8941], ["O", 0.5129, 0.0371, 0.9621], ["Si", 0.4183, 0.584, 0.9429], ["O", 0.6715, 0.5175, 0.8072], ["Si", 0.3571, 0.4474, 0.8808], ["Al", 0.5321, 0.4041, 0.8313], ["Si", 0.5723, 0.1832, 0.941], ["Si", 0.813, 0.1515, 0.9313], ["O", 0.8354, 0.6583, 0.9682], ["N", 0.4679, 0.8165, 0.7734], ["Si", 0.5567, 0.9508, 0.8601], ["O", 0.8256, 0.166, 0.9661], ["Al", 0.2424, 0.8898, 0.7571], ["O", 0.1143, 0.6026, 0.8938], ["Si", 0.7339, 0.6069, 0.7787], ["O", 0.3941, 0.9992, 0.7376], ["O", 0.646, 0.0572, 0.6761], ["O", 0.1651, 0.21, 0.7732], ["O", 0.716, 0.221, 0.9215], ["O", 0.5178, 0.4877, 0.724], ["Si", 0.0112, 0.8337, 0.6482], ["Si", 0.1963, 0.2642, 0.8067], ["O", 0.4465, 0.9092, 0.8313], ["O", 0.0058, 0.5236, 0.7853], ["O", 0.0661, 0.7262, 0.7478], ["O", 0.7218, 0.987, 0.9195], ["Al", 0.9474, 0.9523, 0.7003], ["N", 0.8502, 0.1806, 0.6363], ["O", 0.594, 0.2798, 0.837], ["O", 0.332, 0.6642, 0.6346], ["O", 0.331, 0.6424, 0.9635], ["O", 0.0154, 0.4598, 0.844], ["Si", 0.0277, 0.0792, 0.9224], ["Si", 0.168, 0.1372, 0.7435], ["O", 0.6911, 0.0987, 0.848], ["Si", 0.1064, 0.45, 0.7058], ["O", 0.0339, 0.8718, 0.6818], ["O", 0.8339, 0.9779, 0.6794], ["O", 0.6684, 0.884, 0.634], ["Si", 0.4622, 0.9371, 0.7951], ["Si", 0.3349, 0.3348, 0.6455], ["O", 0.2156, 0.8788, 0.9096], ["O", 0.4262, 0.1052, 0.6844], ["O", 0.9871, 0.5164, 0.9661], ["Si", 0.8891, 0.8334, 0.8805], ["O", 0.0524, 0.1119, 0.7198], ["Si", 0.157, 0.5777, 0.8616], ["O", 0.1969, 0.7249, 0.8449], ["Si", 0.4816, 0.0089, 0.6676], ["Si", 0.7743, 0.4984, 0.6573], ["O", 0.1846, 0.3327, 0.9652], ["Si", 0.6871, 0.8292, 0.9293], ["Si", 0.6741, 0.2023, 0.8229], ["O", 0.4334, 0.6239, 0.685], ["O", 0.5809, 0.105, 0.7943], ["Si", 0.6057, 0.6969, 0.8519], ["O", 0.1246, 0.9671, 0.756], ["N", 0.7835, 0.5318, 0.7492], ["O", 0.497, 0.5263, 0.9663], ["O", 0.3436, 0.3447, 0.6802], ["O", 0.0209, 0.4755, 0.6315], ["O", 0.559, 0.7095, 0.8184], ["O", 0.1538, 0.8383, 0.633], ["Si", 0.3326, 0.6819, 0.6698], ["O", 0.121, 0.3657, 0.8064], ["O", 0.6395, 0.3191, 0.9643], ["Si", 0.1622, 0.1111, 0.8625], ["O", 0.5743, 0.8152, 0.8681], ["O", 0.6917, 0.8287, 0.9647], ["O", 0.4764, 0.4806, 0.6326], ["O", 0.3832, 0.8451, 0.6783], ["O", 0.9971, 0.458, 0.7298], ["O", 0.2784, 0.5322, 0.8667], ["Si", 0.5465, 0.7311, 0.7849], ["Si", 0.936, 0.3431, 0.655], ["N", 0.5216, 0.5215, 0.8628], ["O", 0.8693, 0.8246, 0.7288], ["O", 0.8904, 0.7576, 0.7841], ["O", 0.1279, 0.8016, 0.9658], ["O", 0.3659, 0.3442, 0.8132], ["N", 0.3496, 0.4404, 0.9195], ["O", 0.1112, 0.1236, 0.8291], ["O", 0.0212, 0.321, 0.6824], ["O", 0.5218, 0.7153, 0.9219], ["O", 0.9871, 0.7589, 0.873], ["Al", 0.2693, 0.9009, 0.8355], ["O", 0.7813, 0.7814, 0.8528], ["Si", 0.7531, 0.0216, 0.6569], ["Si", 0.3892, 0.4767, 0.7033], ["Si", 0.9769, 0.6574, 0.9554], ["O", 0.9521, 0.6599, 0.922], ["O", 0.1996, 0.1559, 0.9231], ["O", 0.8497, 0.4125, 0.6717], ["O", 0.1902, 0.3325, 0.6324], ["Si", 0.6539, 0.4576, 0.7201], ["O", 0.6248, 0.6653, 0.7665], ["Si", 0.2856, 0.2958, 0.9433], ["N", 0.8628, 0.6628, 0.6379], ["O", 0.9931, 0.9636, 0.6319], ["O", 0.4785, 0.0176, 0.6326], ["O", 0.4658, 0.9681, 0.8857]]}, "structure_after_r2scan": {"lattice_angstrom": [[9.228, 5.328, 0.0], [-9.228, 5.328, 0.0], [0.0, 0.0, 45.843]], "sites_fractional": [["Si", 0.0057, 0.4956, 0.5968], ["Si", 0.1663, 0.8327, 0.5972], ["Si", 0.9992, 0.9931, 0.5968], ["Si", 0.1692, 0.331, 0.5967], ["Si", 0.3344, 0.6656, 0.5989], ["Si", 0.3332, 0.1668, 0.5967], ["Si", 0.4988, 0.4988, 0.5973], ["Si", 0.6683, 0.8418, 0.5992], ["Si", 0.4971, 0.0019, 0.5978], ["Si", 0.6671, 0.3384, 0.598], ["Si", 0.8376, 0.6624, 0.5994], ["Si", 0.8382, 0.1685, 0.5984], ["C", 0.1691, 0.6667, 0.5847], ["C", 0.332, 1.0, 0.5838], ["C", 0.165, 0.1627, 0.5835], ["C", 0.3341, 0.5011, 0.5837], ["C", 0.4991, 0.8341, 0.585], ["C", 0.5008, 0.3336, 0.5832], ["C", 0.6691, 0.6693, 0.5871], ["C", 0.8354, 0.0011, 0.5842], ["C", 0.668, 0.1686, 0.5856], ["C", 0.8372, 0.4985, 0.5842], ["C", 0.9988, 0.828, 0.583], ["C", 0.0028, 0.3303, 0.5831], ["Si", 0.1672, 0.6667, 0.5431], ["Si", 0.3328, 0.0, 0.5428], ["Si", 0.1659, 0.1656, 0.5427], ["Si", 0.3333, 0.5004, 0.5428], ["Si", 0.4996, 0.8332, 0.5434], ["Si", 0.5001, 0.3331, 0.5426], ["Si", 0.6674, 0.6675, 0.5439], ["Si", 0.8337, 0.0004, 0.5431], ["Si", 0.6669, 0.1672, 0.5435], ["Si", 0.8342, 0.5, 0.543], ["Si", 0.9993, 0.8317, 0.5426], ["Si", 0.0003, 0.3321, 0.5425], ["C", 0.1667, 0.5, 0.5292], ["C", 0.3333, 0.8333, 0.5292], ["C", 0.1667, 1.0, 0.5292], ["C", 0.3333, 0.3333, 0.5292], ["C", 0.5, 0.6667, 0.5292], ["C", 0.5, 0.1667, 0.5292], ["C", 0.6667, 0.5, 0.5292], ["C", 0.8333, 0.8333, 0.5292], ["C", 0.6667, 1.0, 0.5292], ["C", 0.8333, 0.3333, 0.5292], ["C", 0.0, 0.6667, 0.5292], ["C", 0.0, 0.1667, 0.5292], ["Si", 0.1667, 0.5, 0.4879], ["Si", 0.3333, 0.8333, 0.4879], ["Si", 0.1667, 1.0, 0.4879], ["Si", 0.3333, 0.3333, 0.4879], ["Si", 0.5, 0.6667, 0.4879], ["Si", 0.5, 0.1667, 0.4879], ["Si", 0.6667, 0.5, 0.4879], ["Si", 0.8333, 0.8333, 0.4879], ["Si", 0.6667, 1.0, 0.4879], ["Si", 0.8333, 0.3333, 0.4879], ["Si", 0.0, 0.6667, 0.4879], ["Si", 0.0, 0.1667, 0.4879], ["C", 0.1667, 0.6667, 0.4742], ["C", 0.3333, 0.0, 0.4742], ["C", 0.1667, 0.1667, 0.4742], ["C", 0.3333, 0.5, 0.4742], ["C", 0.5, 0.8333, 0.4742], ["C", 0.5, 0.3333, 0.4742], ["C", 0.6667, 0.6667, 0.4742], ["C", 0.8333, 0.0, 0.4742], ["C", 0.6667, 0.1667, 0.4742], ["C", 0.8333, 0.5, 0.4742], ["C", 0.0, 0.8333, 0.4742], ["C", 0.0, 0.3333, 0.4742], ["Si", 0.1667, 0.6667, 0.433], ["Si", 0.3333, 0.0, 0.433], ["Si", 0.1667, 0.1667, 0.433], ["Si", 0.3333, 0.5, 0.433], ["Si", 0.5, 0.8333, 0.433], ["Si", 0.5, 0.3333, 0.433], ["Si", 0.6667, 0.6667, 0.433], ["Si", 0.8333, 0.0, 0.433], ["Si", 0.6667, 0.1667, 0.433], ["Si", 0.8333, 0.5, 0.433], ["Si", 0.0, 0.8333, 0.433], ["Si", 0.0, 0.3333, 0.433], ["C", 1.0, 0.5, 0.4194], ["C", 0.1667, 0.8333, 0.4194], ["C", 0.0, 0.0, 0.4194], ["C", 0.1667, 0.3333, 0.4194], ["C", 0.3333, 0.6667, 0.4194], ["C", 0.3333, 0.1667, 0.4194], ["C", 0.5, 0.5, 0.4194], ["C", 0.6667, 0.8333, 0.4194], ["C", 0.5, 1.0, 0.4194], ["C", 0.6667, 0.3333, 0.4194], ["C", 0.8333, 0.6667, 0.4194], ["C", 0.8333, 0.1667, 0.4194], ["Si", 1.0, 0.5, 0.3781], ["Si", 0.1667, 0.8333, 0.3781], ["Si", 0.0, 0.0, 0.3781], ["Si", 0.1667, 0.3333, 0.3781], ["Si", 0.3333, 0.6667, 0.3781], ["Si", 0.3333, 0.1667, 0.3781], ["Si", 0.5, 0.5, 0.3781], ["Si", 0.6667, 0.8333, 0.3781], ["Si", 0.5, 1.0, 0.3781], ["Si", 0.6667, 0.3333, 0.3781], ["Si", 0.8333, 0.6667, 0.3781], ["Si", 0.8333, 0.1667, 0.3781], ["C", 0.1667, 0.6667, 0.3643], ["C", 0.3333, 0.0, 0.3643], ["C", 0.1667, 0.1667, 0.3643], ["C", 0.3333, 0.5, 0.3643], ["C", 0.5, 0.8333, 0.3643], ["C", 0.5, 0.3333, 0.3643], ["C", 0.6667, 0.6667, 0.3643], ["C", 0.8333, 0.0, 0.3643], ["C", 0.6667, 0.1667, 0.3643], ["C", 0.8333, 0.5, 0.3643], ["C", 0.0, 0.8333, 0.3643], ["C", 0.0, 0.3333, 0.3643], ["H", 0.1667, 0.6667, 0.341], ["H", 0.3333, 0.0, 0.341], ["H", 0.1667, 0.1667, 0.341], ["H", 0.3333, 0.5, 0.341], ["H", 0.5, 0.8333, 0.341], ["H", 0.5, 0.3333, 0.341], ["H", 0.6667, 0.6667, 0.341], ["H", 0.8333, 0.0, 0.341], ["H", 0.6667, 0.1667, 0.341], ["H", 0.8333, 0.5, 0.341], ["H", 0.0, 0.8333, 0.341], ["H", 0.0, 0.3333, 0.341], ["Si", 0.9971, 0.4983, 0.0016], ["Si", 0.1611, 0.83, 0.0003], ["Si", 0.9969, 0.0005, 0.9956], ["Si", 0.1678, 0.3322, 0.0006], ["Si", 0.3311, 0.6618, 0.9991], ["Si", 0.3351, 0.1759, 0.0001], ["Si", 0.4995, 0.504, 0.0018], ["Si", 0.6703, 0.8332, 0.9998], ["Si", 0.5016, 0.0052, 0.9979], ["Si", 0.6621, 0.3318, 0.0], ["Si", 0.8292, 0.6645, 0.003], ["Si", 0.831, 0.1658, 0.0009], ["C", 0.1677, 0.6662, 0.0138], ["C", 0.332, 0.002, 0.0112], ["C", 0.1627, 0.163, 0.0129], ["C", 0.3312, 0.4992, 0.0148], ["C", 0.4998, 0.8345, 0.011], ["C", 0.501, 0.3374, 0.0146], ["C", 0.6655, 0.6679, 0.015], ["C", 0.8345, 0.0006, 0.0129], ["C", 0.6653, 0.1671, 0.0139], ["C", 0.8294, 0.4963, 0.015], ["C", 0.9978, 0.8367, 0.0134], ["C", 0.0002, 0.3326, 0.0132], ["Si", 0.1673, 0.6665, 0.0549], ["Si", 0.3331, 0.0003, 0.054], ["Si", 0.165, 0.1648, 0.0544], ["Si", 0.3326, 0.4997, 0.0553], ["Si", 0.5, 0.8338, 0.0539], ["Si", 0.5005, 0.3343, 0.0553], ["Si", 0.6664, 0.6668, 0.0556], ["Si", 0.8343, 0.9997, 0.0544], ["Si", 0.6661, 0.1666, 0.0549], ["Si", 0.8319, 0.4984, 0.0555], ["Si", 0.9998, 0.8354, 0.0547], ["Si", 0.0003, 0.3333, 0.0549], ["C", 0.1667, 0.5, 0.0685], ["C", 0.3333, 0.8333, 0.0685], ["C", 0.1667, 1.0, 0.0685], ["C", 0.3333, 0.3333, 0.0685], ["C", 0.5, 0.6667, 0.0685], ["C", 0.5, 0.1667, 0.0685], ["C", 0.6667, 0.5, 0.0685], ["C", 0.8333, 0.8333, 0.0685], ["C", 0.6667, 1.0, 0.0685], ["C", 0.8333, 0.3333, 0.0685], ["C", 0.0, 0.6667, 0.0685], ["C", 0.0, 0.1667, 0.0685], ["Si", 0.1667, 0.5, 0.1098], ["Si", 0.3333, 0.8333, 0.1098], ["Si", 0.1667, 1.0, 0.1098], ["Si", 0.3333, 0.3333, 0.1098], ["Si", 0.5, 0.6667, 0.1098], ["Si", 0.5, 0.1667, 0.1098], ["Si", 0.6667, 0.5, 0.1098], ["Si", 0.8333, 0.8333, 0.1098], ["Si", 0.6667, 1.0, 0.1098], ["Si", 0.8333, 0.3333, 0.1098], ["Si", 0.0, 0.6667, 0.1098], ["Si", 0.0, 0.1667, 0.1098], ["C", 0.1667, 0.6667, 0.1236], ["C", 0.3333, 0.0, 0.1236], ["C", 0.1667, 0.1667, 0.1236], ["C", 0.3333, 0.5, 0.1236], ["C", 0.5, 0.8333, 0.1236], ["C", 0.5, 0.3333, 0.1236], ["C", 0.6667, 0.6667, 0.1236], ["C", 0.8333, 0.0, 0.1236], ["C", 0.6667, 0.1667, 0.1236], ["C", 0.8333, 0.5, 0.1236], ["C", 0.0, 0.8333, 0.1236], ["C", 0.0, 0.3333, 0.1236], ["Si", 0.1667, 0.6667, 0.1648], ["Si", 0.3333, 0.0, 0.1648], ["Si", 0.1667, 0.1667, 0.1648], ["Si", 0.3333, 0.5, 0.1648], ["Si", 0.5, 0.8333, 0.1648], ["Si", 0.5, 0.3333, 0.1648], ["Si", 0.6667, 0.6667, 0.1648], ["Si", 0.8333, 0.0, 0.1648], ["Si", 0.6667, 0.1667, 0.1648], ["Si", 0.8333, 0.5, 0.1648], ["Si", 0.0, 0.8333, 0.1648], ["Si", 0.0, 0.3333, 0.1648], ["C", 1.0, 0.5, 0.1784], ["C", 0.1667, 0.8333, 0.1784], ["C", 0.0, 0.0, 0.1784], ["C", 0.1667, 0.3333, 0.1784], ["C", 0.3333, 0.6667, 0.1784], ["C", 0.3333, 0.1667, 0.1784], ["C", 0.5, 0.5, 0.1784], ["C", 0.6667, 0.8333, 0.1784], ["C", 0.5, 1.0, 0.1784], ["C", 0.6667, 0.3333, 0.1784], ["C", 0.8333, 0.6667, 0.1784], ["C", 0.8333, 0.1667, 0.1784], ["Si", 1.0, 0.5, 0.2197], ["Si", 0.1667, 0.8333, 0.2197], ["Si", 0.0, 0.0, 0.2197], ["Si", 0.1667, 0.3333, 0.2197], ["Si", 0.3333, 0.6667, 0.2197], ["Si", 0.3333, 0.1667, 0.2197], ["Si", 0.5, 0.5, 0.2197], ["Si", 0.6667, 0.8333, 0.2197], ["Si", 0.5, 1.0, 0.2197], ["Si", 0.6667, 0.3333, 0.2197], ["Si", 0.8333, 0.6667, 0.2197], ["Si", 0.8333, 0.1667, 0.2197], ["C", 0.1667, 0.6667, 0.2335], ["C", 0.3333, 0.0, 0.2335], ["C", 0.1667, 0.1667, 0.2335], ["C", 0.3333, 0.5, 0.2335], ["C", 0.5, 0.8333, 0.2335], ["C", 0.5, 0.3333, 0.2335], ["C", 0.6667, 0.6667, 0.2335], ["C", 0.8333, 0.0, 0.2335], ["C", 0.6667, 0.1667, 0.2335], ["C", 0.8333, 0.5, 0.2335], ["C", 0.0, 0.8333, 0.2335], ["C", 0.0, 0.3333, 0.2335], ["H", 0.1667, 0.6667, 0.2568], ["H", 0.3333, 0.0, 0.2568], ["H", 0.1667, 0.1667, 0.2568], ["H", 0.3333, 0.5, 0.2568], ["H", 0.5, 0.8333, 0.2568], ["H", 0.5, 0.3333, 0.2568], ["H", 0.6667, 0.6667, 0.2568], ["H", 0.8333, 0.0, 0.2568], ["H", 0.6667, 0.1667, 0.2568], ["H", 0.8333, 0.5, 0.2568], ["H", 0.0, 0.8333, 0.2568], ["H", 0.0, 0.3333, 0.2568], ["O", 0.8336, 0.2709, 0.8096], ["Si", 0.9984, 0.396, 0.8119], ["O", 0.9748, 0.193, 0.9196], ["Si", 0.9685, 0.8038, 0.7537], ["O", 0.3538, 0.2194, 0.9655], ["O", 0.1818, 0.5898, 0.6862], ["N", 0.278, 0.0284, 0.8621], ["O", 0.3271, 0.1854, 0.7305], ["O", 0.7091, 0.5153, 0.6876], ["O", 0.2437, 0.4326, 0.7214], ["Si", 0.4384, 0.1339, 0.7191], ["O", 0.4486, 0.1471, 0.917], ["N", 0.0117, 0.0041, 0.8866], ["O", 0.297, 0.9057, 0.7953], ["O", 0.7959, 0.7832, 0.9118], ["O", 0.3333, 0.1868, 0.6324], ["Si", 0.081, 0.7246, 0.8987], ["O", 0.6695, 0.3724, 0.6332], ["O", 0.2576, 0.2702, 0.8721], ["O", 0.5974, 0.2759, 0.7236], ["O", 0.9902, 0.0051, 0.9579], ["Si", 0.9566, 0.5314, 0.754], ["Si", 0.3516, 0.011, 0.8949], ["O", 0.514, 0.0325, 0.962], ["Si", 0.4168, 0.5786, 0.943], ["O", 0.6726, 0.503, 0.8076], ["Si", 0.3574, 0.4385, 0.881], ["Al", 0.5341, 0.3921, 0.8321], ["Si", 0.5746, 0.1785, 0.9412], ["Si", 0.814, 0.1451, 0.9311], ["O", 0.835, 0.654, 0.9678], ["N", 0.4713, 0.8056, 0.7748], ["Si", 0.5569, 0.9388, 0.8617], ["O", 0.8267, 0.1613, 0.9659], ["Al", 0.2455, 0.8821, 0.758], ["O", 0.1279, 0.6047, 0.8939], ["Si", 0.7355, 0.5943, 0.7793], ["O", 0.3959, 0.9893, 0.738], ["O", 0.6502, 0.0556, 0.6758], ["O", 0.1693, 0.2026, 0.7737], ["O", 0.717, 0.2144, 0.9212], ["O", 0.519, 0.4772, 0.7242], ["Si", 0.0106, 0.8303, 0.648], ["Si", 0.1988, 0.2525, 0.8074], ["O", 0.4479, 0.8982, 0.8327], ["O", 0.0058, 0.5086, 0.7861], ["O", 0.0689, 0.7166, 0.7495], ["O", 0.7226, 0.9798, 0.9194], ["Al", 0.9462, 0.9434, 0.701], ["N", 0.8545, 0.1767, 0.6364], ["O", 0.5956, 0.2677, 0.8381], ["O", 0.3348, 0.6607, 0.6347], ["O", 0.331, 0.639, 0.9633], ["O", 0.0173, 0.4489, 0.8454], ["Si", 0.028, 0.0724, 0.9226], ["Si", 0.1698, 0.1274, 0.7441], ["O", 0.6924, 0.0866, 0.8499], ["Si", 0.1108, 0.4442, 0.7059], ["O", 0.0332, 0.8665, 0.6817], ["O", 0.8332, 0.9705, 0.6801], ["O", 0.6708, 0.8818, 0.6339], ["Si", 0.466, 0.9257, 0.7965], ["Si", 0.3351, 0.3295, 0.6454], ["O", 0.2154, 0.8745, 0.9109], ["O", 0.4264, 0.0958, 0.6847], ["O", 0.9857, 0.5105, 0.9662], ["Si", 0.8914, 0.8249, 0.8812], ["O", 0.0528, 0.1017, 0.7207], ["Si", 0.1614, 0.5717, 0.8615], ["O", 0.195, 0.7127, 0.8431], ["Si", 0.4848, 0.0028, 0.6675], ["Si", 0.7763, 0.4946, 0.6571], ["O", 0.1834, 0.3282, 0.965], ["Si", 0.6883, 0.8224, 0.9298], ["Si", 0.6767, 0.19, 0.8246], ["O", 0.4374, 0.616, 0.6849], ["O", 0.5861, 0.0928, 0.7957], ["Si", 0.6077, 0.6851, 0.8527], ["O", 0.1266, 0.9577, 0.757], ["N", 0.7863, 0.5216, 0.7496], ["O", 0.4955, 0.5213, 0.9663], ["O", 0.3445, 0.3366, 0.6802], ["O", 0.0229, 0.4721, 0.6315], ["O", 0.5642, 0.6971, 0.819], ["O", 0.1535, 0.8365, 0.6329], ["Si", 0.338, 0.6759, 0.6698], ["O", 0.1227, 0.3533, 0.8078], ["O", 0.6398, 0.3148, 0.9642], ["Si", 0.1638, 0.1016, 0.863], ["O", 0.5755, 0.8032, 0.8687], ["O", 0.6926, 0.8245, 0.9649], ["O", 0.4758, 0.4753, 0.6327], ["O", 0.3914, 0.8391, 0.6787], ["O", 0.0037, 0.4535, 0.7302], ["O", 0.2837, 0.527, 0.8662], ["Si", 0.5487, 0.7184, 0.7857], ["Si", 0.9388, 0.3394, 0.655], ["N", 0.5223, 0.5094, 0.8632], ["O", 0.8726, 0.8147, 0.7294], ["O", 0.8908, 0.7461, 0.7849], ["O", 0.1249, 0.7958, 0.9655], ["O", 0.3685, 0.3319, 0.8138], ["N", 0.3486, 0.4345, 0.9195], ["O", 0.1135, 0.1098, 0.8292], ["O", 0.0229, 0.3163, 0.6825], ["O", 0.5237, 0.7085, 0.922], ["O", 0.9914, 0.7523, 0.8734], ["Al", 0.2704, 0.8917, 0.836], ["O", 0.7831, 0.7693, 0.8536], ["Si", 0.7572, 0.0178, 0.657], ["Si", 0.3921, 0.4687, 0.7033], ["Si", 0.9754, 0.6506, 0.9553], ["O", 0.9522, 0.6458, 0.9216], ["O", 0.2, 0.1515, 0.923], ["O", 0.852, 0.4084, 0.6715], ["O", 0.1912, 0.3292, 0.6325], ["Si", 0.656, 0.4482, 0.7201], ["O", 0.6261, 0.652, 0.7671], ["Si", 0.2843, 0.2905, 0.9435], ["N", 0.8635, 0.6592, 0.6379], ["O", 0.9916, 0.9597, 0.6319], ["O", 0.4779, 0.0111, 0.6327], ["O", 0.4629, 0.9532, 0.8869]]}, "definitions": "The barrier for holes is the channel's valence edge less the insulator's, and that for electrons is the insulator's conduction edge less the channel's. By our own rule, the glass's valence edge passes over one filled level for every 20 anions, which in oxides usually puts it 0.2 to 0.7 eV under the highest, and with nitrogen can put it further. Its conduction edge passes over up to as many empty levels that are spread over fewer than ten atoms.", "run_times": ["r²SCAN and HSE06 on the channel's crystal (8 atoms): 8 s on 16 vCPUs (Intel Xeon).", "melt, quench and vibrations of the glass with PET-MAD, 6 runs (117 atoms): 2,857 to 3,039 s each on 4 vCPUs (AMD EPYC).", "r²SCAN relaxation of the glass in the DFT code, 6 runs (117 atoms): 100 to 266 s each on 16 vCPUs (AMD EPYC, Intel Xeon).", "levels of the glass in the DFT code, once with HSE06 and twice with dielectric-dependent PBE0, 6 runs (117 atoms): 205 to 927 s each on 16 vCPUs (AMD EPYC, Intel Xeon).", "melt and quench of the insulator on the channel with PET-MAD, 10 runs (291 atoms): 1,005 to 1,940 s each on 16 vCPUs (AMD EPYC, Intel Xeon).", "r²SCAN relaxation of the stack in the DFT code, 10 runs (387 atoms): 140 to 249 s each on 16 vCPUs (AMD EPYC, Intel Xeon)."]}